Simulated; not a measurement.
{"step": "CH3OH* → CH3* + OH*", "covered_by": "(Cp)*, 3 in the cell, or 1.7 a nm²", "abbreviations": {"Cp": "cyclopentadienyl, C5H5"}, "face": "Rh(211)", "about": "Part of a network of reactions for the thermal atomic layer deposition of Rh on itself. The slab was cut from the crystal at rev-vdW-DF2's lattice (a = 3.811 Å), and is 8.4 Å thick, with its lowest 50% of atoms held. It has (111) terraces three atoms wide, between (100) steps. In rev-vdW-DF2's tests of this slab with Cl, CO and an adatom, a finer k-mesh than the energies' moved an energy of adsorption by up to 0.02 eV (1.3%), a wider cell (where the site was the same) by 0.006 eV (0.4%), and more held layers by 0.03 eV (1.7%), where the percentages are of those energies' mean size. The clean slab has no moment in rev-vdW-DF2, but r²SCAN+rVV10 has a magnetic state that is 2 meV an atom lower, which isn't used.", "method": "Plane-wave PAW DFT in our DFT code. rev-vdW-DF2 made the structures and vibrations, from starts that learned potentials proposed, and r²SCAN+rVV10, optB88-vdW and RPBE are single points on those structures. optB88-vdW is close kin to rev-vdW-DF2, so their agreement shows little. RPBE has no dispersion, so it binds large fragments too weakly, to the slab and to each other. A star marks what is adsorbed. Energies are electronic, with no zero-point energy unless they say so. PET-MAD ran with D3 dispersion. The slab is Rh120, with its lowest 60 atoms held, in a cell of 1.78 nm² by 25 Å, with a dipole correction. Its k-mesh is 2×2 shifted for structures and 2×2 shifted for energies, which are extrapolated from a Gaussian smearing of 0.2 eV. Each energy had a search for lower electronic states. rev-vdW-DF2's also tested for a magnet, and the other methods have spin only where it found one. In a bond or a structure the slab's atoms are marked (s) and the layer's (l), and z is from the slab's highest atom under the layer alone. Atoms count as bonded within 1.22 times the sum of their covalent radii plus 0.1 Å, and hollows of different stacking aren't told apart. Wavenumbers are with the slab held still, so by the reduced mass the stretch of a bond to one of its atoms is too low, by up to about half where that atom is much the lighter. The layer is held still too, so the stretch of a heavy atom's bond to one of its light atoms can be several times too low. The layer's copies are spectators, and whatever the equation names is added to them. Every structure has that same count, which stay whole on the slab but are arranged anew, and its energy is taken against the layer alone, as its own search arranged it, which needn't be the lowest way. What is added can squeeze the spectators into the rest of a small cell, which can cost more than on a wide face at this coverage. Only a metal atom that is added, bare or in a complex, may bond to spectators, and not if one of its ligands is their like. Any other bond to one counts as another species, and so as another step. Whether such a layer would form, or last at a process's temperature, isn't tested here. Each reactant and product is at its lowest found, in a cell of its own with the whole layer.", "the_layer_alone_in_rev-vdW-DF2": {"copies_by_their_bonds": {"C to 1 Rh (×5)": 3}}, "search": "The learned potential PET-MAD began 18 scans and 40 guesses with the bonds half made, tried tops in 112 further arrangements of the spectators, and refined the lowest. DFT tried 3 of its lowest paths, and a lower one may exist. Moves between sites, of the spectators too, are taken to be faster than the step.", "known_errors": ["Against 15 barriers of small molecules on Ru, Rh, Ir and NiAl, derived from measurements (three are those of functionals that match molecular beams, one of them RPBE), the mean absolute error was 0.41 eV (46% of the mean size) in rev-vdW-DF2, 0.50 (55%) in r²SCAN+rVV10, 0.35 (39%) in optB88-vdW and 0.16 (18%) in RPBE. On average rev-vdW-DF2 put the 7 from the gas 0.56 eV (77%) too low, the 5 splittings on the surface 0.29 eV (31%) too low and the 3 recombinations 0.28 eV (22%) too high. In rev-vdW-DF2, 29 differences between them of over 0.2 eV (0.87 on average) were 58% off, and 86% had the right sign. So rev-vdW-DF2 missed our pass mark (0.2 eV and 25%, with differences under 50% off and 85% right in sign). RPBE met it. Trends between faces are barely tested. No measured case had a halogen, a precursor or a large ligand, or was on Mo or a silicide.", "That check is of clean faces. Among spectators only two values were checked, water's binding among O on Ru and CO's barrier to burning among O on Rh (with 0.44 of a layer, against the measured 0.5), and the mean absolute error was 0.18 eV (20% of the mean size) in rev-vdW-DF2, 0.33 (37%) in r²SCAN+rVV10, 0.18 (21%) in optB88-vdW and 0.27 (30%) in RPBE. These are too few for a pass.", "A lower arrangement may exist. A fragment that is no step's reactant has seldom had such a start.", "Of 161 random states and tops on covered faces, a search twice as long from another seed found one lower by over 0.1 eV for 29 (18%), by 1.12 eV at most, and only a higher one for 25. It found one for 1 of the 2 that had none.", "In 14 random cases with no spin in the narrower cells, VASP's r²SCAN+rVV10 gave the saddles' heights over their two ends within 0.008 eV of this program's on average (1.0% of their mean size), and 0.04 eV at worst."], "outcome": "The top is a saddle that was converged on DFT's forces, with a negative curvature along its mode. DFT relaxations from its two sides gave the structures before and after it. Those could stop at 0.05 eV/Å, so either may be a shelf and no true minimum.", "top_above_the_reactants_eV": {"covered": {"rev-vdW-DF2": 1.61, "r²SCAN+rVV10": 1.65, "optB88-vdW": 1.65, "RPBE": 1.98, "range": "0.37 eV, 21% of their mean size (0.04 eV without RPBE)"}, "clean": {"rev-vdW-DF2": 1.37, "r²SCAN+rVV10": 1.45, "optB88-vdW": 1.34, "RPBE": 1.6}}, "top_above_the_free_molecule_eV": {"covered": {"rev-vdW-DF2": 0.91, "r²SCAN+rVV10": 0.79, "optB88-vdW": 0.89, "RPBE": 2.03, "range": "1.24 eV, 107% of their mean size (0.12 eV without RPBE)", "signs": "agree"}, "clean": {"rev-vdW-DF2": 0.55, "r²SCAN+rVV10": 0.47, "optB88-vdW": 0.48, "RPBE": 1.39}}, "top_above_the_products_eV": {"covered": {"rev-vdW-DF2": 2.54, "r²SCAN+rVV10": 2.75, "optB88-vdW": 2.52, "RPBE": 2.9, "range": "0.38 eV, 14% of their mean size (0.23 eV without RPBE)"}, "clean": {"rev-vdW-DF2": 2.27, "r²SCAN+rVV10": 2.5, "optB88-vdW": 2.19, "RPBE": 2.39}}, "reaction_energy_eV": {"covered": {"rev-vdW-DF2": -0.93, "r²SCAN+rVV10": -1.1, "optB88-vdW": -0.87, "RPBE": -0.92, "range": "0.23 eV, 24% of their mean size (0.23 eV without RPBE)", "signs": "agree"}, "clean": {"rev-vdW-DF2": -0.9, "r²SCAN+rVV10": -1.05, "optB88-vdW": -0.85, "RPBE": -0.79}}, "rise_of_the_top_from_the_clean_face_eV": {"rev-vdW-DF2": 0.36, "r²SCAN+rVV10": 0.32, "optB88-vdW": 0.41, "RPBE": 0.63, "range": "0.31 eV, 72% of their mean size (0.09 eV without RPBE)", "signs": "agree"}, "rates": {"about": "By transition-state theory, at kT/h over the highest in free energy of the top and the two sides, with no tunnelling, diffusion or count of equivalent paths. Where two fragments meet, a constant is per site, and is to be multiplied by both coverages. The adsorbate's atoms vibrate harmonically on a rigid slab, with imaginary modes and those under 50 cm⁻¹ raised to that, which understates the entropy of what is loosely bound. They leave out the layer's own vibrations and the entropy of its arrangements.", "°C": [200, 300, 400], "forward": {"rev-vdW-DF2_zero_point_change_to_the_top_eV": -0.14, "rev-vdW-DF2_prefactor_over_the_top_at_300_°C_per_s": "6.6e+12", "log10_rate_constant_per_s": {"rev-vdW-DF2": [-3.0, -0.2, 1.8], "r²SCAN+rVV10": [-3.4, -0.5, 1.6], "optB88-vdW": [-3.4, -0.5, 1.6], "RPBE": [-6.9, -3.4, -0.9], "range": [3.9, 3.2, 2.7], "range_without_RPBE": [0.4, 0.3, 0.2]}}, "backward": {"rev-vdW-DF2_zero_point_change_to_the_top_eV": 0.0, "rev-vdW-DF2_prefactor_over_the_top_at_300_°C_per_s": "1.4e+13", "log10_rate_constant_per_s": {"rev-vdW-DF2": [-14.0, -9.2, -5.9], "r²SCAN+rVV10": [-16.2, -11.1, -7.4], "optB88-vdW": [-13.8, -9.1, -5.7], "RPBE": [-17.9, -12.4, -8.6], "range": [4.1, 3.3, 2.9], "range_without_RPBE": [2.4, 2.0, 1.7]}}, "from_the_gas": {"about": "Of an ideal gas that is trapped at every collision, and then either leaves or takes this step, on 15 sites a nm². It assumes a free way to where the path begins, which may be a ready hole in the layer, so the real chance may be orders of magnitude lower.", "collisions_per_site_and_s_at_10_Pa": [14000.0, 13000.0, 12000.0], "log10_chance_per_collision_if_the_way_in_is_free": {"rev-vdW-DF2": [-12.4, -10.7, -9.4], "r²SCAN+rVV10": [-11.1, -9.6, -8.5], "optB88-vdW": [-12.2, -10.5, -9.3], "RPBE": [-24.3, -20.5, -17.8], "range": [13.2, 10.9, 9.3], "range_without_RPBE": [1.3, 1.1, 0.9]}}}, "in_rev-vdW-DF2": {"apart": {"CH3OH*": "O to 1 Rh", "CH3*": "C to 2 Rh; H to 1 Rh", "OH*": "O to 2 Rh"}, "along_the_path": {"before": {"eV_against_the_top_on_the_structures_mesh": -1.5, "parting_C1–O5_Å": 1.45, "bonded": "O to 1 Rh"}, "top": {"eV_against_the_top_on_the_structures_mesh": 0.0, "parting_C1–O5_Å": 2.05, "bonded": "O to 1 Rh"}, "after": {"eV_against_the_top_on_the_structures_mesh": -2.09, "parting_C1–O5_Å": 3.5, "bonded": "C to 1 Rh; O to 2 Rh"}}, "at_the_top": {"bonds_to_the_slab_Å": {"O5–Rh(s)": [2.06]}, "own_bonds_Å": {"C1–H2": 1.09, "C1–H3": 1.09, "C1–H4": 1.09, "O5–H6": 0.98}, "bader_charge_e": -0.21, "bader_charges_e": {"C1": -0.04, "H2": 0.07, "H3": 0.05, "H4": 0.1, "O5": -0.92, "H6": 0.52}, "work_function_eV": {"the_layer_alone": 4.18, "with_it": 4.12}, "wavenumbers_cm-1": "559i 83 96 135 196 207 348 514 709 770 833 887 1282 1341 2906 3100 3117 3601", "to_the_nearest_spectators_Å": ["H6–H(l) 2.24", "H2–H(l) 2.86", "O5–H(l) 3.66"], "structure_Å": "C1 0.00 0.00 1.45; H2 -0.01 0.98 0.96; H3 0.50 -0.09 2.42; H4 -0.31 -0.91 0.95; O5 -2.00 0.30 1.79; H6 -1.97 1.24 2.07; Rh(s) -3.03 0.31 0.00; H(l) -2.77 3.25 2.62; H(l) 1.40 3.18 2.10; H(l) -5.20 -1.48 1.74"}}, "notes": ["Some of the clean face's values are from a cell of another width."], "run_times": ["a search for a fragment's layers with the learned potential PET-MAD (220 atoms): 8,551 s on 16 vCPUs (AMD EPYC).", "anneals by molecular dynamics, and relaxations with a learned potential, and not DFT (150 atoms): 144 s on one shared H100.", "relaxations with a learned potential, and not DFT (150 atoms): 2 s on one shared H100.", "rev-vdW-DF2 relaxation of a slab in our DFT code, 5 runs (150 atoms): 359 to 1,028 s each on 16 vCPUs (AMD EPYC, Intel Xeon).", "rev-vdW-DF2 single point on a slab in our DFT code, with a search for lower electronic states, 4 runs (150 to 156 atoms): 117 to 520 s each on 16 vCPUs (AMD EPYC, Intel Xeon).", "a search for a fragment's poses with the learned potential PET-MAD (126 atoms): 472 s on 16 vCPUs (AMD EPYC).", "a search for a step's saddles with the learned potential PET-MAD, 2 runs (126 to 156 atoms): 2,398 to 2,412 s each on 16 vCPUs (AMD EPYC).", "a search for a fragment's poses among spectators with the learned potential PET-MAD (156 atoms): 583 s on 16 vCPUs (AMD EPYC).", "rev-vdW-DF2 search for a saddle and its ends in our DFT code, with the learned potential PET-MAD choosing the steps (156 atoms): 5,261 s on 16 vCPUs (Intel Xeon).", "r²SCAN+rVV10 single point on a slab in our DFT code, with a search for lower electronic states, 2 runs (150 to 156 atoms): 335 to 630 s each on 16 vCPUs (AMD EPYC, Intel Xeon).", "optB88-vdW single point on a slab in our DFT code, with a search for lower electronic states, 2 runs (150 to 156 atoms): 145 to 198 s each on 16 vCPUs (Intel Xeon).", "RPBE single point on a slab in our DFT code, with a search for lower electronic states, 2 runs (150 to 156 atoms): 78 to 79 s each on 16 vCPUs (AMD EPYC).", "rev-vdW-DF2 force constants of an adsorbate by finite differences in our DFT code (156 atoms): 1,546 s on 16 vCPUs (AMD EPYC)."]}